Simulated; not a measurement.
{"formula": "RbAu", "space_group": "Pm-3m", "property": "effective masses", "method": {"name": "r²SCAN without spin–orbit coupling or phonons, as the bare bands' conductivity masses, averaged over each edge's carriers at 300 K", "program": "The DFT code and BoltzTraP2 26.3.1", "known_error": "In our tests against HSE06 with spin–orbit coupling, r²SCAN's mean masses were 8% off for the electrons of 12 semiconductors and 13% off for the holes of nine, which were mostly too light."}, "notes": ["The distance to the next band is the least at one k-point, among the states within 0.1 eV of the edge.", "Spin–orbit coupling on its heavy atoms can change the masses markedly.", "The remaining notes are on the crystal's structure and ground state.", "A real form can lie above another if it is made at high pressure or temperature. DFT can also misrank two forms, as r²SCAN puts rutile above anatase, and hcp Co above bcc.", "In an intermetallic compound, boride, carbide or silicide of a transition metal, the gap in r²SCAN can be too wide as well as too narrow."], "caution": "The crystal's structure or ground state is in some doubt; see the notes after the results.", "structure": {"cell": {"a": 4.098}, "sites": [["Rb", "1a", 0, 0, 0], ["Au", "1b", 0.5, 0.5, 0.5]], "relaxed_in": "r²SCAN", "starting_structure": "a measured one from the Crystallography Open Database"}, "values": {"electron_mass_mₑ": 0.27, "electron_density_of_states_mass_mₑ": 0.68, "effective_density_of_conduction_states_at_300_K_per_cm3": 1.4e+19, "conduction_bottom_at": "X", "distance_to_the_next_conduction_band_eV": 4.33, "hole_mass_mₑ": 0.2, "hole_density_of_states_mass_mₑ": 0.19, "effective_density_of_valence_states_at_300_K_per_cm3": 2.1e+18, "valence_top_at": "R", "distance_to_the_next_valence_band_eV": 2.29}, "ground_state": {"method": "r²SCAN", "program": "dft", "energy_above_hull_meV_per_atom": 24, "magnetic_order": "none"}, "notes_on_the_results": {"notes": ["The remaining notes are on the crystal's structure and ground state.", "The crystal lies 24 meV per atom above another structure of this formula, one from Alexandria in space group Cmcm."]}, "run_times": {"this_property": ["r²SCAN single point with band energies, 6 runs (2 atoms, 128 k-points): from 3 s (bands at 71 k-points) to 8 s (bands at 320 k-points) on 4 vCPUs (AMD EPYC), summing to 32 s.", "BoltzTraP2, band interpolation and Boltzmann transport (2 atoms, 2 bands, 286 irreducible k-points): 15 s on 4 vCPUs (AMD EPYC).", "Together these used 3.1 vCPU-minutes."]}}